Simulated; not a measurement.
{"material": "amorphous SiO₂/largely crystalline HfO₂ with an oxide layer of 75% Sc and 25% V", "family": "dipole layers between amorphous silica and largely crystalline hafnia", "design": {"dopant": "V", "codopant": "Sc", "share": 75}, "added_cations_1e14_per_cm2": {"Sc": 5.44, "V": 1.81}, "method": "Learned potentials made this structure. NEP89 quenched the two films, and PET-MAD relaxed them, and then, with every mass set to 25 u, melted the middle of the stack at 5000 K, held it at 3200 K for 4.5 ps, cooled it to 1400 K in 9 ps and then to 100 K, and relaxed it. r²SCAN at 500 eV (PAW, Γ point, dipole correction) then relaxed it for up to 12 steps, towards 0.12 eV/Å. Atoms tagged 0 stayed where the potentials put them, and those tagged 2 moved as one body. The undoped stacks' and crystalline oxides' values were calculated beforehand in the DFT code, with the same PAW files. A threshold shift is the vacuum step of a blank, which is the same stack with a layer of HfO₂, less this stack's.", "check_against_measurements": "This method missed its check: for six elements, differences between mean shifts were 0.32 V off, where 0.25 was allowed and predicting no change gives 0.44. That supports a large change's direction, and not its size. The other quantities are unchecked. Measured with Sc alone, in other stacks: −0.05 V for a whole film of its oxide, with fixed charge taken out (Adachi et al., ECS Transactions 11(4), 157, 2007). No measured shift was compared for V.", "limits": "There is no silicon channel, gate metal or fixed charge, and the layer was put at the interface by hand. The potentials have no explicit long-range electrostatics. PET-MAD's energies favour large dipoles more than r²SCAN's do, so it probably exaggerates differences between layers. The slab's free faces can set its gap. The melt's height is fixed by an assumed volume for each oxide, which the added thickness mostly repeats.", "note": "This is one small glass. Its step scatters from glass to glass by 0.6 to 1.2 V, depending on the layer, so only the mean of many is a prediction. A state's shares are as the DFT code divides it among the atoms, and another division would give other shares.", "zero_of_the_shifts": "The blank only adds HfO₂ to HfO₂, which should shift nothing, yet its vacuum step lies 0.26 ± 0.05 V from that of the stack with no layer, for an unknown cause. So the zero of these shifts is unsure by about that much, and those from the blank were mostly more negative than the measured ones. This layer's mean shift is negative from the blank and positive from the stack with no layer, so the calculation doesn't show which way it moves a threshold.", "threshold_shift_of_all_cells_V": {"mean": -0.195, "standard_error": 0.083, "cells": 126, "mean_from_the_stack_with_no_layer": 0.074}, "r2SCAN": {"vacuum_step_hafnia_less_silica_eV": -1.506, "slab_gap_eV": 2.264, "highest_filled_state_shares": {"O": 0.93, "Si": 0.0, "Hf": 0.04, "Sc": 0.03, "V": 0.0}, "lowest_empty_state_shares": {"O": 0.28, "Si": 0.01, "Hf": 0.02, "Sc": 0.01, "V": 0.68}, "threshold_shift_V": 0.044, "largest_force_left_eV_per_angstrom": 0.089, "dopants": {"Sc": {"effective_coordination_number": 4.43, "oxygen_bond_angstrom": 2.037, "share_of_its_oxygens_on_Si": 0.28, "share_of_its_oxygens_on_Hf": 0.6}, "V": {"effective_coordination_number": 3.91, "oxygen_bond_angstrom": 1.747, "share_of_its_oxygens_on_Si": 0.22, "share_of_its_oxygens_on_Hf": 0.56}}, "Si_O_Si_bridges": 42, "oxygens_on_one_Si": 12, "O_O_bonds": 0}, "structure_from_the_learned_potentials": {"cell_angstrom": [10.5, 10.5, 29.0], "elements": "O Si O O O O O O O O O O O Si Si Si O O Si Si O O O O Si Si O Si Si O Si O Si O O O O Si O Si Si O O O Si O O O O O Si O O O O O O O Si O Si O Si O O Si Si Si Si O O O Hf O O Hf Hf O O O O O O O O O O O O Hf O O O Hf O Hf O O O O O O Hf O Hf O O Hf Hf Hf O O Hf O O O Hf Hf O O O O Hf O Hf Hf O Hf O Hf O Hf O O Hf Hf O O O Hf O O O Hf Sc O O O V O O O Sc O Sc V O O O O Sc Sc O O Sc O", "tags": "0110011100010000110011011111000110010011100000101001011000011110001100111112112222211121222111121121222111221121222211221121212211222112221112121111111111111111111111", "positions_angstrom": [[9.02, 7.674, 6.067], [8.047, 8.497, 12.259], [3.484, 5.309, 10.507], [6.569, 7.898, 8.677], [5.704, 0.952, 7.719], [10.226, 5.915, 14.737], [4.653, 6.171, 12.948], [2.531, 1.873, 9.415], [7.184, 9.766, 6.13], [5.627, 4.313, 5.501], [6.888, 3.154, 7.386], [1.121, 3.854, 11.806], [9.786, 10.264, 6.027], [10.114, 6.482, 6.405], [3.222, 9.884, 6.348], [6.782, 3.162, 5.758], [5.179, 5.002, 15.263], [7.918, 4.874, 14.165], [4.653, 4.762, 6.767], [9.652, 3.538, 6.042], [5.792, 6.325, 10.454], [3.154, 7.834, 10.849], [3.261, 10.345, 7.9], [5.647, 2.634, 9.772], [4.907, 5.495, 11.502], [2.486, 6.651, 9.971], [1.975, 9.974, 10.277], [9.044, 5.845, 13.614], [9.175, 4.836, 8.664], [6.327, 1.685, 5.267], [5.993, 0.391, 6.195], [7.032, 10.202, 9.968], [3.134, 9.423, 11.275], [0.166, 2.249, 5.9], [3.303, 5.57, 6.342], [9.669, 5.679, 12.173], [5.41, 5.811, 7.733], [2.508, 6.942, 6.76], [2.891, 9.803, 12.828], [5.406, 2.577, 11.39], [7.711, 8.86, 9.36], [2.224, 7.022, 8.352], [3.272, 8.268, 6.267], [9.987, 6.098, 7.997], [8.67, 9.215, 6.558], [1.891, 0.118, 5.726], [8.387, 8.139, 10.698], [4.352, 3.371, 7.604], [4.564, 10.056, 10.854], [10.084, 5.055, 5.595], [0.534, 0.724, 6.43], [9.809, 4.307, 10.02], [1.067, 7.062, 6.048], [10.057, 8.731, 15.014], [6.294, 1.317, 11.914], [8.748, 9.251, 8.179], [8.274, 3.358, 5.186], [9.363, 3.619, 7.625], [5.638, 2.512, 8.192], [5.728, 4.118, 11.816], [6.09, 10.32, 11.285], [2.198, 6.733, 13.595], [0.203, 4.984, 11.182], [4.597, 10.316, 5.627], [0.81, 0.624, 8.059], [6.348, 6.304, 8.933], [9.072, 9.84, 14.462], [2.971, 10.379, 14.386], [2.168, 0.381, 8.949], [7.698, 5.417, 8.928], [9.037, 9.651, 12.835], [1.05, 6.198, 10.5], [0.54, 7.55, 18.732], [1.992, 8.78, 18.184], [5.811, 1.192, 17.248], [2.004, 0.748, 23.381], [2.231, 10.144, 19.676], [8.81, 3.599, 17.952], [3.753, 7.147, 23.813], [3.753, 9.954, 23.754], [7.252, 9.956, 23.761], [7.255, 1.897, 23.812], [3.754, 4.704, 23.759], [8.947, 0.984, 17.689], [7.18, 3.401, 20.135], [1.355, 4.169, 17.395], [8.994, 4.751, 21.805], [6.98, 9.404, 18.006], [9.002, 7.472, 21.998], [9.003, 0.75, 23.384], [5.502, 9.999, 21.8], [9.109, 8.168, 18.377], [4.053, 0.804, 19.548], [5.966, 9.764, 16.183], [0.238, 9.157, 20.095], [2.004, 5.999, 23.386], [10.226, 5.677, 18.838], [4.501, 0.008, 14.99], [8.992, 10.0, 21.8], [0.263, 3.52, 20.201], [7.251, 4.706, 23.767], [5.502, 4.75, 21.804], [5.505, 0.749, 23.385], [3.155, 6.674, 15.913], [5.581, 4.856, 19.612], [5.234, 6.589, 18.629], [3.753, 1.895, 23.811], [0.254, 3.335, 22.286], [9.977, 5.072, 16.736], [1.876, 4.446, 19.316], [2.001, 4.746, 21.803], [3.634, 2.731, 16.566], [3.755, 8.584, 22.283], [2.004, 2.22, 21.994], [5.504, 7.472, 22.0], [2.001, 9.995, 21.798], [5.479, 9.905, 19.564], [8.954, 4.495, 19.756], [0.251, 9.954, 23.751], [0.254, 7.147, 23.811], [3.817, 8.775, 20.166], [1.834, 0.982, 18.315], [0.254, 8.584, 22.282], [3.898, 2.372, 11.856], [7.254, 3.34, 22.288], [8.66, 9.815, 19.488], [7.255, 7.148, 23.814], [3.754, 3.336, 22.285], [7.206, 8.634, 20.222], [7.247, 2.187, 18.343], [0.255, 1.895, 23.81], [9.002, 6.001, 23.389], [5.506, 2.222, 22.0], [7.184, 0.758, 19.757], [7.218, 7.3, 18.033], [5.504, 6.0, 23.39], [9.004, 2.224, 21.998], [0.252, 4.705, 23.757], [10.237, 3.192, 15.749], [1.18, 7.625, 15.121], [3.748, 3.93, 19.937], [2.003, 7.469, 21.996], [5.93, 3.773, 17.944], [7.253, 8.589, 22.286], [6.701, 6.19, 15.035], [9.629, 0.831, 14.893], [4.454, 9.45, 17.687], [6.054, 7.722, 16.242], [9.129, 1.897, 16.147], [7.476, 5.888, 19.526], [7.589, 9.839, 15.078], [8.086, 6.064, 16.68], [3.607, 7.541, 17.837], [0.579, 6.85, 16.849], [5.437, 3.245, 16.094], [3.439, 5.832, 14.377], [2.288, 9.224, 15.282], [8.09, 7.25, 13.362], [2.709, 4.341, 14.406], [2.266, 6.374, 19.102], [2.606, 3.219, 10.735], [3.645, 0.987, 17.512], [6.543, 9.133, 12.31], [2.207, 1.271, 14.673], [1.901, 2.963, 15.631], [7.57, 2.446, 15.923]]}, "structure_after_r2SCAN": {"cell_angstrom": [10.5, 10.5, 29.0], "elements": "O Si O O O O O O O O O O O Si Si Si O O Si Si O O O O Si Si O Si Si O Si O Si O O O O Si O Si Si O O O Si O O O O O Si O O O O O O O Si O Si O Si O O Si Si Si Si O O O Hf O O Hf Hf O O O O O O O O O O O O Hf O O O Hf O Hf O O O O O O Hf O Hf O O Hf Hf Hf O O Hf O O O Hf Hf O O O O Hf O Hf Hf O Hf O Hf O Hf O O Hf Hf O O O Hf O O O Hf Sc O O O V O O O Sc O Sc V O O O O Sc Sc O O Sc O", "tags": "0110011100010000110011011111000110010011100000101001011000011110001100111112112222211121222111121121222111221121222211221121212211222112221112121111111111111111111111", "positions_angstrom": [[9.02, 7.674, 6.067], [7.916, 8.505, 12.196], [3.452, 5.276, 10.515], [6.569, 7.898, 8.677], [5.704, 0.952, 7.719], [10.02, 5.866, 14.532], [4.616, 6.16, 12.941], [2.537, 1.837, 9.499], [7.184, 9.766, 6.13], [5.627, 4.313, 5.501], [6.888, 3.154, 7.386], [1.041, 3.902, 11.876], [9.786, 10.264, 6.027], [10.114, 6.482, 6.405], [3.222, 9.884, 6.348], [6.782, 3.162, 5.758], [4.886, 4.869, 15.117], [7.71, 4.808, 13.92], [4.653, 4.762, 6.767], [9.652, 3.538, 6.042], [5.764, 6.323, 10.441], [3.179, 7.799, 10.803], [3.261, 10.345, 7.9], [5.6, 2.619, 9.773], [4.876, 5.495, 11.488], [2.474, 6.624, 9.956], [1.9, 9.889, 10.191], [8.831, 5.815, 13.426], [9.175, 4.836, 8.664], [6.327, 1.685, 5.267], [5.993, 0.391, 6.195], [6.972, 10.225, 9.915], [3.078, 9.385, 11.177], [0.166, 2.249, 5.9], [3.303, 5.57, 6.342], [9.507, 5.724, 11.997], [5.41, 5.811, 7.733], [2.508, 6.942, 6.76], [2.746, 9.744, 12.702], [5.37, 2.593, 11.387], [7.686, 8.887, 9.336], [2.224, 7.022, 8.352], [3.272, 8.268, 6.267], [9.987, 6.098, 7.997], [8.67, 9.215, 6.558], [1.891, 0.118, 5.726], [8.342, 8.165, 10.662], [4.352, 3.371, 7.604], [4.468, 10.113, 10.777], [10.084, 5.055, 5.595], [0.534, 0.724, 6.43], [9.864, 4.258, 9.972], [1.067, 7.062, 6.048], [9.819, 8.643, 14.956], [6.225, 1.305, 11.897], [8.748, 9.251, 8.179], [8.274, 3.358, 5.186], [9.363, 3.619, 7.625], [5.638, 2.512, 8.192], [5.723, 4.13, 11.785], [6.002, 10.338, 11.21], [2.087, 6.727, 13.464], [0.154, 5.002, 11.164], [4.597, 10.316, 5.627], [0.81, 0.624, 8.059], [6.348, 6.304, 8.933], [8.869, 9.795, 14.431], [2.692, 10.367, 14.212], [2.168, 0.381, 8.949], [7.698, 5.417, 8.928], [8.89, 9.655, 12.798], [1.037, 6.196, 10.494], [0.152, 7.455, 18.502], [1.581, 8.714, 17.918], [5.428, 1.065, 17.043], [1.591, 0.628, 23.086], [1.807, 10.091, 19.378], [8.506, 3.394, 17.679], [3.34, 7.026, 23.518], [3.34, 9.834, 23.459], [6.839, 9.835, 23.466], [6.842, 1.777, 23.517], [3.341, 4.584, 23.464], [8.574, 0.852, 17.644], [6.794, 3.277, 19.862], [1.028, 4.096, 17.163], [8.581, 4.631, 21.51], [6.621, 9.308, 17.743], [8.589, 7.352, 21.703], [8.59, 0.63, 23.089], [5.089, 9.879, 21.505], [8.728, 8.057, 18.116], [3.625, 0.655, 19.226], [5.67, 9.639, 15.942], [-0.171, 9.079, 19.822], [1.591, 5.878, 23.091], [9.849, 5.575, 18.6], [4.188, 0.079, 14.869], [8.58, 9.879, 21.504], [-0.126, 3.382, 19.917], [6.838, 4.586, 23.472], [5.09, 4.63, 21.509], [5.092, 0.629, 23.09], [2.862, 6.584, 15.835], [5.215, 4.731, 19.319], [4.886, 6.473, 18.371], [3.34, 1.774, 23.516], [-0.159, 3.215, 21.991], [9.653, 5.029, 16.477], [1.494, 4.349, 19.087], [1.588, 4.626, 21.508], [3.269, 2.59, 16.347], [3.342, 8.464, 21.988], [1.591, 2.1, 21.699], [5.091, 7.351, 21.705], [1.588, 9.875, 21.503], [5.092, 9.792, 19.284], [8.58, 4.351, 19.462], [-0.162, 9.834, 23.456], [-0.159, 7.026, 23.516], [3.397, 8.638, 19.847], [1.429, 0.89, 17.966], [-0.159, 8.463, 21.986], [3.873, 2.44, 11.925], [6.841, 3.22, 21.993], [8.268, 9.727, 19.197], [6.842, 7.028, 23.519], [3.341, 3.215, 21.99], [6.792, 8.501, 19.926], [6.838, 2.03, 18.14], [-0.158, 1.775, 23.515], [8.589, 5.881, 23.094], [5.093, 2.102, 21.704], [6.735, 0.625, 19.558], [6.867, 7.179, 17.769], [5.092, 5.88, 23.094], [8.591, 2.103, 21.702], [-0.161, 4.585, 23.462], [9.878, 3.171, 15.504], [0.981, 7.571, 14.974], [3.365, 3.821, 19.661], [1.59, 7.349, 21.701], [5.582, 3.644, 17.676], [6.84, 8.469, 21.99], [6.385, 6.065, 14.726], [9.432, 0.742, 14.976], [4.127, 9.287, 17.407], [5.805, 7.618, 15.923], [8.831, 1.89, 16.117], [7.114, 5.742, 19.232], [7.343, 9.789, 14.926], [7.774, 5.935, 16.442], [3.221, 7.468, 17.799], [0.294, 6.754, 16.651], [5.068, 3.037, 15.854], [3.237, 5.758, 14.327], [2.042, 9.213, 15.136], [7.899, 7.22, 13.233], [2.436, 4.309, 14.291], [1.865, 6.288, 18.934], [2.515, 3.195, 10.819], [3.241, 0.772, 17.142], [6.403, 9.113, 12.205], [1.865, 1.228, 14.412], [1.54, 2.898, 15.432], [7.256, 2.27, 15.743]]}, "run_times": ["melt and quench of 2 cells with the learned potential PET-MAD, 64 runs (166 atoms): 2,687 to 6,491 s each on 4 vCPUs (AMD EPYC, Intel Xeon).", "r²SCAN relaxation, 128 runs (166 atoms): 112 to 1,077 s each on 16 vCPUs (AMD EPYC, Intel Xeon).", "HSE06 single point, 4 runs (166 atoms): 555 to 1,062 s each on 16 vCPUs (AMD EPYC, Intel Xeon)."]}